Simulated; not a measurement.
{"formula": "AgZnInTe3", "space_group": "Cm", "property": "Seebeck coefficient against doping and temperature", "of": {"carriers": "electrons"}, "method": {"name": "Boltzmann equation at a constant relaxation time, on HSE06's bands with spin–orbit coupling, as our own script fitted them to its levels and r²SCAN's", "program": "The DFT code and BoltzTraP2 26.3.1", "known_error": "In our tests on 16 doped crystals with gaps under 1 eV in r²SCAN, it missed 66 measured coefficients by 20 μV/K in the median, and nine in ten by under 70."}, "notes": ["BoltzTraP2 interpolated the bands from 459 k-points that symmetry leaves distinct, and misses further points near the edges by about 1 meV.", "Each mass is that of one parabolic band with as many electrons and the same conductivity or Seebeck coefficient.", "The values without an axis are for grains of all orientations side by side. In so low a symmetry the axes are the conductivity's principal ones, which are found anew at each doping and temperature.", "While one sign of carrier conducts, the coefficient depends on how the relaxation time changes with energy, and not on its length. The second set of values has scattering in proportion to the density of states, which in doped crystals missed measurements by more, nearly always falling short, and sometimes had the wrong sign.", "Doping only moves the Fermi level in the static crystal's bands, which is crude at 10²¹ per cm³. Phonon drag and polarons are left out, and whether the crystal can be so doped or so heated isn't calculated.", "The remaining notes are on the crystal's structure and ground state.", "r²SCAN+rVV10 puts Cu's and Ag's filled d levels too high, so such a compound's gap is typically 0.6 to 1.1 eV too narrow, and can close.", "With spin–orbit coupling a gap in r²SCAN+rVV10 is usually too narrow, so it needn't be nearer the real one than the gap without."], "caution": "Some of these results are doubtful; see the notes after them.", "values": {"net_doping_per_cm3": [1e+18, 1e+19, 1e+20, 1e+21], "seebeck_coefficient_microvolt_per_K": {"300 K": [-201, -66, -48, null], "600 K": [-294, -131, -89, null], "900 K": [-371, -202, -129, null]}, "seebeck_coefficient_with_scattering_by_density_of_states_microvolt_per_K": {"300 K": [-150, -29, 29, null], "600 K": [-229, -65, 38, null], "900 K": [-284, -105, 22, null]}, "seebeck_coefficient_by_axis_microvolt_per_K": {"best conducting": {"300 K": [-201, -67, -58, null], "600 K": [-296, -135, -108, null], "900 K": [-381, -217, -152, null]}, "second": {"300 K": [-201, -66, -45, null], "600 K": [-294, -130, -84, null], "900 K": [-370, -199, -119, null]}, "third": {"300 K": [-201, -65, -34, null], "600 K": [-292, -126, -65, null], "900 K": [-361, -187, -100, null]}}, "conductivity_over_relaxation_time_1e18_per_ohm_m_s": {"300 K": [0.26, 2.2, 12, null], "600 K": [0.23, 2.0, 12, null], "900 K": [0.2, 1.7, 11, null]}, "conductivity_over_relaxation_time_by_axis_1e18_per_ohm_m_s": {"best conducting": {"300 K": [0.28, 2.4, 15, null], "600 K": [0.25, 2.2, 15, null], "900 K": [0.22, 2.0, 14, null]}, "second": {"300 K": [0.26, 2.2, 12, null], "600 K": [0.23, 2.0, 12, null], "900 K": [0.2, 1.7, 11, null]}, "third": {"300 K": [0.24, 2.0, 9.4, null], "600 K": [0.21, 1.8, 8.8, null], "900 K": [0.17, 1.5, 7.9, null]}}, "undoped_seebeck_coefficient_microvolt_per_K": {"600 K": -430, "900 K": -294}, "undoped_seebeck_coefficient_with_scattering_by_density_of_states_microvolt_per_K": {"600 K": -729, "900 K": -488}, "undoped_seebeck_coefficient_by_axis_microvolt_per_K": {"best conducting": {"600 K": -164, "900 K": -114}, "second": {"600 K": -552, "900 K": -377}, "third": {"600 K": -738, "900 K": -513}}, "undoped_conductivity_over_relaxation_time_1e18_per_ohm_m_s": {"600 K": 0.00054, "900 K": 0.017}, "undoped_conductivity_over_relaxation_time_by_axis_1e18_per_ohm_m_s": {"best conducting": {"600 K": 0.00071, "900 K": 0.023}, "second": {"600 K": 0.0005, "900 K": 0.016}, "third": {"600 K": 0.00041, "900 K": 0.013}}, "undoped_carriers_of_each_sign_per_cm3": {"600 K": 1800000000000000.0, "900 K": 7e+16}, "fermi_level_above_the_conduction_band_bottom_eV": {"300 K": [0.02, 0.15, 0.43, null], "600 K": [-0.04, 0.13, 0.41, null], "900 K": [-0.13, 0.08, 0.36, null]}, "conductivity_mass_in_electron_masses": {"300 K": [0.11, 0.13, 0.23, null], "600 K": [0.12, 0.14, 0.24, null], "900 K": [0.15, 0.16, 0.26, null]}, "seebeck_mass_in_electron_masses": {"300 K": [0.097, 0.11, 0.35, null], "600 K": [0.1, 0.12, 0.34, null], "900 K": [0.13, 0.15, 0.36, null]}, "highest_power_factor_over_relaxation_time_1e10_W_per_m_K2_s": {"300 K": 3.7, "600 K": 13, "900 K": 26}, "doping_at_that_power_factor_per_cm3": {"300 K": 2e+20, "600 K": 2e+20, "900 K": 3e+20}, "seebeck_coefficient_at_that_power_factor_microvolt_per_K": {"300 K": -45, "600 K": -81, "900 K": -109}, "with_a_coefficient_of_at_least_100_microvolt_per_K": {"highest_power_factor_over_relaxation_time_1e10_W_per_m_K2_s": {"300 K": 1.2, "600 K": 3.7}, "doping_at_that_power_factor_per_cm3": {"300 K": 2e+18, "600 K": 2e+19}, "seebeck_coefficient_at_that_power_factor_microvolt_per_K": {"300 K": -139, "600 K": -100}}, "gap_of_these_bands_eV": 0.87}, "structure": {"cell": {"a": 14.823, "b": 4.45, "c": 6.367, "beta": 115.52}, "sites": [["Ag", "2a", 0, 0, 0], ["Zn", "2a", 0.3389, 0, 0.3382], ["In", "2a", 0.6688, 0, 0.6552], ["Te", "2a", 0.1746, 0, 0.9364], ["Te", "2a", 0.4945, 0, 0.2489], ["Te", "2a", 0.8377, 0, 0.5656]], "relaxed_in": "r²SCAN+rVV10", "starting_structure": "a calculated one, made by putting other elements into a structure from the Materials Project or the Crystallography Open Database and relaxing it with the learned potential PET-OMat"}, "ground_state": {"method": "r²SCAN+rVV10", "program": "dft", "energy_above_hull_meV_per_atom": 14, "magnetic_order": "none"}, "notes_on_the_results": {"notes": ["The bands are r²SCAN's, corrected by a fit to HSE06's own levels at 43 k-points. Near the edges the fit misses a point that is left out of it by about 2 meV, on average.", "The bands have a gap of 0.87 eV, against a gap of 0.48 eV in r²SCAN with spin–orbit coupling. HSE06 was made self-consistent on a thin k-mesh, which can widen a narrow gap by about 0.05 eV.", "Within 0.3 eV of their bottom, the conduction bands have minima at Γ (one valley).", "The undoped values hang on the gap, and the coefficient above all on the assumption that electrons and holes have the same relaxation time. At 600 and 900 K they hold only for a perfect crystal, since a real one's defects can outnumber so few carriers. At 300 K the gap is too wide for the sums to give them.", "A null Seebeck coefficient at one doping is where the Fermi level would lie over 0.5 eV beyond the gap, which wasn't calculated.", "The highest power factor is sought among the dopings of 10¹⁷ to 10²¹ per cm³ that give the coefficient the carriers' own sign, and leave the Fermi level within 0.5 eV of the gap. At 300, 600 and 900 K it is still rising at one of those limits. At 300 and 600 K its coefficient is under 100 μV/K in size, so the carriers' own conduction of heat would leave a poor thermoelectric."]}, "run_times": {"this_property": ["r²SCAN single point, 2 runs (6 atoms): 9 s (48 k-points) and 20 s (192 k-points) on 4 vCPUs (AMD EPYC).", "r²SCAN single point with band energies (6 atoms, 135 k-points, bands at 164 k-points): 15 s on 16 vCPUs (AMD EPYC).", "r²SCAN single point with band energies (6 atoms, 135 k-points, bands at 16 k-points): 21 s on 4 vCPUs (AMD EPYC).", "r²SCAN+SOC single point with band energies, 8 runs (6 atoms, 120 k-points): from 18 s (bands at 12 k-points) to 43 s (bands at 127 k-points) on 16 vCPUs (AMD EPYC), summing to 4.1 min.", "Gaussian-process model of a hybrid's correction to the bands, 3 runs: 1 to 2 s each on 4 vCPUs (Intel Xeon), summing to 5 s.", "HSE06+SOC single point with band energies, 2 runs (6 atoms, 30 k-points, light settings): 2.0 min (bands at 13 k-points) and 3.5 min (bands at 18 k-points) on 16 vCPUs (AMD EPYC).", "BoltzTraP2, band interpolation and Boltzmann transport (6 atoms, 8 bands, 459 irreducible k-points): 19 s on 4 vCPUs (Intel Xeon).", "BoltzTraP2, band interpolation and search for valleys (6 atoms, 8 bands, 459 irreducible k-points): 18 s on 4 vCPUs (Intel Xeon).", "Together these used 2.7 vCPU-hours."]}}